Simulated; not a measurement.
{"reaction": "MnCl3 → MnCl2 + Cl", "what": "Loss of Cl from manganese trichloride as a radical, in the gas", "about": "Each species is calculated as one uncharged molecule in vacuum, in its lowest form found, whatever its form in a real solid, liquid or vapour. Molecules are chosen to fill series, and some have never been made.", "series": ["Loss of Cl from MCl3 as a radical, in the gas", "Loss of X from MnX3 as a radical, in the gas", "Loss of Cl from MnClₙ as a radical, in the gas"], "method": {"program": "The DFT code, in Gaussian basis sets, with all electrons and scalar relativity (X2C).", "structures": "Shapes, conformers and spins were searched with the learned potential OrbMol-v2. The lowest few of each spin were then relaxed in PBE0-D3(BJ), which also gave the harmonic vibrations. That used x2c-TZVPPall on C and H, and the energies' basis on other atoms.", "energies": "Single points on those structures, each with a search for lower electronic states, in x2c-TZVPPall (quadruple zeta from K on) with added diffuse functions, and with no counterpoise correction. Open shells are unrestricted, and so is a singlet where that lowers it. Each species has the spin that is lowest in ωB97M-V, which is the main method. ωB97M(2) is a double hybrid. Its second-order term can fail badly for a partly filled d shell, above all in the first row.", "CCSD(T)": "On restricted Hartree–Fock orbitals, in x2c-TZVPPall, plus MP2's change on going to x2c-QZVPPall with added diffuse functions. Hf to Hg instead have cc-pwCVTZ-PP and cc-pwCVQZ-PP, with core potentials. The valence is correlated, with any shells just under it, and the rest is frozen. It isn't extrapolated to a complete basis.", "thermal_terms": "An ideal gas at 1 bar, of rigid rotors with PBE0-D3(BJ)'s unscaled harmonic vibrations. The entropy of modes under about 100 cm⁻¹ is damped by Grimme's formula. Only one conformer counts, so entropies and free energies of floppy molecules are rough. All the methods share these terms, and the spin–orbit shift.", "charges_and_bond_orders": "Intrinsic charges and spin populations come from the DFT code's own form of intrinsic atomic orbitals, and bond orders are Wiberg–Mayer indices in similar orbitals.", "spin_orbit_coupling": "Only degenerate radicals' first-order lowering is counted, from their PBE0 orbitals, or for a free atom from the DFT code's built-in PBE atom."}, "check_against_measurements": "On 30 measured transition metals' bond enthalpies (nearly all to F, Cl or methyl, and none of them to Zr or Hf), ωB97M-V is off by a mean of 18 kJ/mol (4.8%), and passes the marks that were set beforehand. Its changes between like molecules are 23% off, and 47 of the 49 clear ones have the right sign. The other methods' mean errors are PBE0-D3(BJ) 3.7%, r²SCAN-D4 6.2%, ωB97M(2) 5.3%, CCSD(T) 3.8% on 25. CCSD(T)'s leaves out 1 case with a free Cu atom or opposed spins, withheld by a rule made after this check showed that such values can be far off.", "check_of_the_search": "Of 139 random reactions that were searched again, with 2.5 times the effort and other random starts, 0 of 263 species and 2 of 32 saddles came out over 4 kJ/mol lower. The largest fall in a barrier was 41 kJ/mol (13%). The reaction enthalpies moved by a mean of 0.1 kJ/mol (0.04%). That leaves out 1 whose repeat hadn't ended.", "doubts": ["Some of these results are doubtful; see the notes after them."], "products_less_reactants": {"enthalpy_at_298_K_kJ_per_mol": {"ωB97M-V": 159.8, "PBE0-D3(BJ)": 172.3, "r²SCAN-D4": 219.5, "ωB97M(2)": 171.8, "CCSD(T)": 152.4}, "agreement": "The 5 values agree on its sign. They span 67 kJ/mol, or 42% of ωB97M-V's.", "its_parts_kJ_per_mol": {"ωB97M-V electronic energy": 164.4, "spin–orbit shift": -3.7, "PBE0-D3(BJ) zero-point energy": -3.7, "heating to 298 K": 2.7}, "PBE0-D3(BJ)_entropy_at_298_K_J_per_mol_K": 107, "ωB97M-V_Gibbs_energy_at_1_bar_kJ_per_mol": {"298 K": 128, "500 K": 106, "700 K": 84}, "D3(BJ)_dispersion's_part_of_PBE0's_value_kJ_per_mol": 6.5}, "the_broken_bond_in_PBE0-D3(BJ)": {"ligand": "Cl", "distances_Å": {"Mn–Cl": 2.136}, "bond_order": 0.73, "relaxed_force_constant_N_per_m": 240, "ligand's_intrinsic_charge_e": -0.48, "ligand's_Bader_charge_e": -0.54, "electronic_energy_to_part_the_unrelaxed_fragments_kJ_per_mol": 254, "their_relaxation_afterwards_kJ_per_mol": {"the rest": -77, "the ligand": 0}}, "ceilings_on_the_rate": {"method": "A rough ceiling, as no path was searched: the equilibrium constant, times the rate at which the two products would rejoin if every collision of hard spheres 5 Å across did so, and at most kT/h. A barrier to rejoining, a change of spin or the need to line up makes the real rate lower, perhaps by powers of ten. It's the forward rate alone, in the high-pressure limit, so a small molecule at a reactor's pressure can be far slower, and a surface far faster. The rates aren't checked against measurements, and an error of 10 kJ/mol changes one 8-fold at 300 °C. The methods share their entropies, whose error can be tenfold too, and isn't in the spread.", "200 °C": {"log10_of_the_rate_per_s": {"ωB97M-V": -2.2, "PBE0-D3(BJ)": -3.6, "r²SCAN-D4": -8.8, "ωB97M(2)": -3.5, "CCSD(T)": -1.4}, "spread_across_methods_in_powers_of_ten": 7.4, "in_ωB97M-V": {"set_by": "the products' parting", "ΔH_kJ_per_mol": 160, "log10_of_the_prefactor_of_exp(−ΔH/RT)_per_s": 15.5}}, "300 °C": {"log10_of_the_rate_per_s": {"ωB97M-V": 0.9, "PBE0-D3(BJ)": -0.3, "r²SCAN-D4": -4.6, "ωB97M(2)": -0.2, "CCSD(T)": 1.6}, "spread_across_methods_in_powers_of_ten": 6.1, "in_ωB97M-V": {"set_by": "the products' parting", "ΔH_kJ_per_mol": 161, "log10_of_the_prefactor_of_exp(−ΔH/RT)_per_s": 15.5}}, "400 °C": {"log10_of_the_rate_per_s": {"ωB97M-V": 3.0, "PBE0-D3(BJ)": 2.1, "r²SCAN-D4": -1.6, "ωB97M(2)": 2.1, "CCSD(T)": 3.6}, "spread_across_methods_in_powers_of_ten": 5.2, "in_ωB97M-V": {"set_by": "the products' parting", "ΔH_kJ_per_mol": 161, "log10_of_the_prefactor_of_exp(−ΔH/RT)_per_s": 15.5}}}, "species": [{"species": "MnCl3", "name": "manganese trichloride", "formula": "Cl3Mn", "spin": "quintet", "⟨S²⟩_in_ωB97M-V": 6.109, "spins_tried": ["singlet", "triplet", "quintet"], "starts_relaxed": {"by the learned potential": 30, "by DFT, until clearly higher": 15}, "in_PBE0-D3(BJ)": {"bonds_to_the_centre": [{"ligand": "Cl", "count": 2, "distances_Å": {"Mn–Cl": 2.136}, "bond_order": 0.73, "relaxed_force_constant_N_per_m": 240, "ligand's_intrinsic_charge_e": -0.48}, {"ligand": "Cl", "count": 1, "distances_Å": {"Mn–Cl": 2.12}, "bond_order": 0.84, "relaxed_force_constant_N_per_m": 237, "ligand's_intrinsic_charge_e": -0.39}], "angles_degrees": {"Cl–Mn–Cl": [108, 144]}, "centre's_charge_e": {"intrinsic": 1.35, "Bader": 1.53}, "centre's_intrinsic_spin_population": 4.0, "dipole_moment_D": 0.61, "highest_filled_level_eV": -8.87, "orbital_gap_eV": 3.2, "zero_point_energy_kJ_per_mol": 9.5, "entropy_at_298_K_J_per_mol_K": 350, "strongest_harmonic_infrared_bands_[cm⁻¹,km/mol]": [[113, 17], [450, 52], [497, 140]], "atoms_Å": "Mn 0.000 0.000 0.000; Cl 0.980 -1.881 0.250; Cl -1.892 0.984 0.114; Cl 1.454 1.431 -0.579"}}, {"species": "MnCl2", "name": "manganese dichloride", "formula": "Cl2Mn", "spin": "sextet", "⟨S²⟩_in_ωB97M-V": 8.759, "spins_tried": ["doublet", "quartet", "sextet"], "starts_relaxed": {"by the learned potential": 22, "by DFT, until clearly higher": 10}, "in_PBE0-D3(BJ)": {"bonds_to_the_centre": [{"ligand": "Cl", "count": 2, "distances_Å": {"Mn–Cl": 2.174}, "bond_order": 0.61, "relaxed_force_constant_N_per_m": 227, "ligand's_intrinsic_charge_e": -0.64}], "angles_degrees": {"Cl–Mn–Cl": [180]}, "centre's_charge_e": {"intrinsic": 1.27, "Bader": 1.34}, "centre's_intrinsic_spin_population": 4.88, "dipole_moment_D": 0.0, "highest_filled_level_eV": -8.53, "orbital_gap_eV": 5.59, "zero_point_energy_kJ_per_mol": 5.9, "entropy_at_298_K_J_per_mol_K": 292, "strongest_harmonic_infrared_bands_[cm⁻¹,km/mol]": [[489, 149]], "atoms_Å": "Mn 0.000 0.000 0.000; Cl 2.034 -0.185 0.746; Cl -2.034 0.185 -0.746"}}, {"species": "Cl", "name": "chlorine atom", "formula": "Cl", "smiles": "[Cl]", "spin": "doublet", "⟨S²⟩_in_ωB97M-V": 0.752}], "notes_on_the_results": {"doubts": ["CCSD(T) is unsure for MnCl3, whose T1 diagnostic is 0.046."]}, "run_times": ["search over shapes, conformers and spins, with the learned potential OrbMol-v2, 2 runs (3 to 4 atoms): 12 to 21 s each on 4 vCPUs (AMD EPYC).", "PBE0-D3(BJ) relaxations and vibrations, in the DFT code, 3 runs (1 to 4 atoms): 5 to 1,839 s each on 4 vCPUs (AMD EPYC, Intel Xeon).", "single points in four functionals, with PBE0's charges and bond orders, in the DFT code, 3 runs (1 to 4 atoms): 7 to 93 s each on 4 vCPUs (AMD EPYC, Intel Xeon).", "CCSD(T) in a triple-zeta basis, and MP2 in a quadruple-zeta one, in the DFT code (4 atoms): 148 s on 8 vCPUs (AMD EPYC).", "CCSD(T) in a triple-zeta basis, and MP2 in a quadruple-zeta one, in the DFT code, 2 runs (1 to 3 atoms): 4 to 15 s each on 4 vCPUs (AMD EPYC).", "PBE0-D3(BJ) single points of the two unrelaxed fragments, in the DFT code (3 atoms): 5 s on 4 vCPUs (AMD EPYC)."]}